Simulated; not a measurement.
{"fragment": "AlClF", "formula": "AlClF", "face": "CoAl(110)", "about": "Part of a network of reactions for the thermal atomic layer deposition of CoAl on itself. The slab was cut from the crystal at rev-vdW-DF2's lattice (a = 2.839 Å), and is 6.2 Å thick, with its lowest 50% of atoms held and Al and Co outermost. It's the face that NiAl and RhAl have lowest in rev-vdW-DF2, and its surface energy is 5% above that of CoAl's own lowest, (210), at the middle of the film's range of chemical potentials. In rev-vdW-DF2's tests of this slab with Cl, CO and an adatom, a finer k-mesh than the energies' moved an energy of adsorption by up to 0.02 eV (0.8%), a wider cell (where the site was the same) by 0.006 eV (0.3%), and more held layers by 0.04 eV (1.9%), where the percentages are of those energies' mean size. The clean slab has no moment in rev-vdW-DF2, but r²SCAN+rVV10 has a magnetic state that is 41 meV an atom lower, which isn't used.", "method": "Plane-wave PAW DFT. rev-vdW-DF2 made the structures and vibrations, from starts that learned potentials proposed, and r²SCAN+rVV10, optB88-vdW and RPBE are single points on those structures. optB88-vdW is close kin to rev-vdW-DF2, so their agreement shows little, and RPBE has no dispersion, so it binds large fragments too weakly. A star marks what is adsorbed. Each fragment is alone in its cell on a clean face, where a film that grows is crowded and rough. Energies are electronic, with no zero-point energy unless they say so. The slab is Al32Co32, with its lowest 32 atoms held, in a cell of 0.91 nm² by 22.5 Å, with a dipole correction. Its k-mesh is 2×2 shifted for structures and 3×3 shifted for energies, which are extrapolated from a Gaussian smearing of 0.2 eV. Each energy had a search for lower electronic states. rev-vdW-DF2's also tested for a magnet, and the other methods have spin only where it found one. Free molecules and solids were relaxed in rev-vdW-DF2 too, in cells and meshes of their own, and each method has one cutoff for them and the slab. Atoms count as bonded within 1.22 times the sum of their covalent radii plus 0.1 Å, and hollows of different stacking aren't told apart. Wavenumbers are with the slab held still, so by the reduced mass the stretch of a bond to one of its atoms is too low, by up to about half where that atom is much the lighter.", "search": "The learned potential PET-MAD relaxed 112 starts, which were made by docking it at random sites. It then tried 64 changes to the lowest. Another learned potential relaxed 144 more starts. DFT relaxed 5 of the proposed structures.", "known_errors": ["Against 9 binding energies of H, O and small molecules on Ru, Rh and Ir, derived from measurements, the mean absolute error was 0.33 eV (29% of the mean size) in rev-vdW-DF2, 0.49 (43%) in r²SCAN+rVV10, 0.33 (29%) in optB88-vdW and 0.29 (25%) in RPBE. In rev-vdW-DF2, all of them were too strong. RPBE's error is mostly that of NH₃ and two alkanes, which it binds too weakly or not at all. In rev-vdW-DF2, 7 differences between them of over 0.2 eV (0.61 on average) were 25% off, and 100% had the right sign. So rev-vdW-DF2 missed our pass mark (0.2 eV and 25%, with differences under 50% off and 85% right in sign). Trends between faces are barely tested. No measured case had a halogen, a precursor or a large ligand, or was on Mo or a compound.", "In all 26 whole reactions that were checked against tabulated enthalpies (of metal halides, carbonyls and RuO₄), all four methods put the way from the gaseous precursor to the film too far uphill, by a mean 1.6 to 1.9 eV a molecule (47% to 57% of the mean size). Their spread doesn't show this error, and how it's shared among the steps is unknown.", "A random 75 early fragments were searched again, about three times as hard and from another seed. In rev-vdW-DF2 that found a state over 0.1 eV lower (3% of a mean formation energy) in 6 of them, by at most 0.8 eV. The larger ones among them had had about 50 to 65 starts on PET-MAD, where later ones have 112."], "first_starts_that_became_something_else_on_PET-MAD": {"AlF* + Cl*": 23}, "formation_energy_eV": {"reaction": "Al(solid) + HCl(g) + HF(g) → AlClF* + H2(g)", "rev-vdW-DF2": -4.01, "r²SCAN+rVV10": -4.3, "optB88-vdW": -4.21, "RPBE": -3.34, "range": "0.96 eV, 24% of their mean size (0.29 eV without RPBE)", "signs": "agree"}, "in_rev-vdW-DF2": {"bonded": "Al to 2 Al and 1 Co; Cl to 1 Co", "bonds_to_the_slab_Å": {"Al1–Co(s)": [2.24], "Al1–Al(s)": [3.01, 3.02], "Cl2–Co(s)": [2.42]}, "own_bonds_Å": {"Al1–Cl2": 2.25, "Al1–F3": 1.66}, "bader_charge_e": 0.42, "bader_charges_e": {"Al1": 2.03, "Cl2": -0.73, "F3": -0.88}, "work_function_eV": {"clean": 5.0, "with_it": 5.54}, "d_band_centre_of_the_bonded_atoms_when_clean_eV": -0.72, "largest_move_of_a_slab_atom_Å": 0.14, "wavenumbers_cm-1": "39 57 61 128 174 180 250 366 811", "poses_and_their_eV_above_it_on_the_structures_mesh": [["Al to 2 Al and 2 Co; F to 1 Al", -0.02], ["Al to 2 Al and 1 Co; Cl to 1 Co", 0.0], ["Al to 2 Al and 1 Co; Cl to 1 Co", 0.17], ["Al to 2 Al and 2 Co", 0.28]], "structure_Å": "Al1 0.00 0.00 1.99; Cl2 1.27 1.82 2.36; F3 -0.41 -0.60 3.48; Al(s) -1.22 1.84 -0.07; Al(s) 2.13 -0.53 -0.07; Co(s) -0.35 -0.48 -0.18; Co(s) 1.29 1.84 -0.06"}, "run_times": ["a search for a fragment's poses with the learned potential PET-MAD (67 atoms): 459 s on 16 vCPUs (Intel Xeon).", "relaxations with a learned potential, and not DFT (67 atoms): 15 s on one shared H100.", "rev-vdW-DF2 relaxation of a slab, 6 runs (64 to 67 atoms): 17 to 246 s each on 16 vCPUs (AMD EPYC, Intel Xeon).", "rev-vdW-DF2 single point on a slab, with a search for lower electronic states, 4 runs (64 to 67 atoms): 11 to 220 s each on 16 vCPUs (AMD EPYC).", "r²SCAN+rVV10 single point on a slab, with a search for lower electronic states, 2 runs (64 to 67 atoms): 62 to 176 s each on 16 vCPUs (AMD EPYC, Intel Xeon).", "optB88-vdW single point on a slab, with a search for lower electronic states, 2 runs (64 to 67 atoms): 23 s each on 16 vCPUs (AMD EPYC).", "RPBE single point on a slab, with a search for lower electronic states, 2 runs (64 to 67 atoms): 15 to 28 s each on 16 vCPUs (AMD EPYC).", "rev-vdW-DF2 force constants of an adsorbate by finite differences in the DFT code (67 atoms): 384 s on 16 vCPUs (Intel Xeon)."]}